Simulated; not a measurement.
{"formula": "La3Co2Ni4", "space_group": "C2/m", "property": "plasma frequency and Fermi velocity", "method": {"name": "r²SCAN", "program": "The DFT code and BoltzTraP2 26.3.1", "known_error": "In our tests on 28 metals, its plasma frequencies missed the measured ones by 13% in the median and were mostly too high, most of all in the magnets Fe and FeSn, at 1.7 and 2.6 times the measured."}, "notes": ["BoltzTraP2 interpolated the bands from 3289 irreducible k-points. The sums over the Fermi surface are at 300 K, without spin–orbit coupling. The plasma frequency is Drude's, unscreened. All electrons are taken to have one mean free path λ, which isn't calculated. Correlations that make electrons heavier are left out.", "These are the figures of the magnetic order that is given, and can change much with that order.", "The remaining notes are on the crystal's structure and ground state.", "r²SCAN puts the magnetic metals Cr, Fe and Co too low in energy beside many of their compounds, so one that has been made can seem unstable, most of all where that element is among its competing phases.", "r²SCAN can give a metal moments that are too large, or that the real one lacks, and can choose the wrong order."], "values": {"plasma_frequency_eV": 1.86, "rms_fermi_velocity_1e5_m_per_s": 2.32, "resistivity_times_mean_free_path_1e-16_ohm_m2": 35.8, "lowest_plasma_frequency_eV": 1.08, "highest_plasma_frequency_eV": 2.23, "resistivity_times_mean_free_path_along_best_axis_1e-16_ohm_m2": 24.7, "resistivity_times_mean_free_path_along_worst_axis_1e-16_ohm_m2": 101}, "structure": {"cell": {"a": 10.827, "b": 4.038, "c": 8.122, "beta": 99.58}, "sites": [["La", "2a", 0, 0, 0], ["La", "4i", 0.3334, 0, 0.3291], ["Co", "4i", 0.3924, 0, 0.716], ["Ni", "4i", 0.0583, 0, 0.3843], ["Ni", "4i", 0.2794, 0, 0.9428]], "relaxed_in": "r²SCAN", "starting_structure": "a calculated one from the Alexandria database"}, "ground_state": {"method": "r²SCAN", "program": "dft", "energy_above_hull_meV_per_atom": 80, "magnetic_order": "antiferromagnetic"}, "notes_on_the_results": {"notes": ["The plasma frequency is 2.23 eV along b, 2.08 at 12° from [10−1] and 1.08 at 5° from [101], with a root mean square of 1.86. On their own k-mesh, these sums have 0.48 states per eV and atom at the Fermi level.", "The resistivity times λ is 24.7 × 10⁻¹⁶ Ω m² along b, 30.0 at 12° from [10−1] and 101 at 4° from [101], with a harmonic mean of 35.8."]}, "run_times": {"this_property": ["r²SCAN single point with band energies, 28 runs (18 atoms, 240 k-points, spin-polarised): from 51 s (bands at 69 k-points) to 3.6 min (bands at 229 k-points) on 16 vCPUs (AMD EPYC), summing to 52 min.", "BoltzTraP2, band interpolation and Boltzmann transport, 4 runs (18 atoms, 22 bands): from 4 s (69 irreducible k-points) to 9 s (1,231 irreducible k-points) on 4 vCPUs (Intel Xeon), summing to 23 s.", "BoltzTraP2, band interpolation and Boltzmann transport (18 atoms, 22 bands, 3,289 irreducible k-points): 69 s on 32 vCPUs (AMD EPYC).", "Together these used 15 vCPU-hours."]}}